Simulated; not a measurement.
{"formula": "Li3Cu4F12", "space_group": "Im-3", "property": "relaxed structure and formation energy", "method": {"name": "r²SCAN", "program": "dft", "known_error": "On oxides and halides in our tests, it missed measured formation enthalpies by 0.07 eV per atom and volumes by 1% on average. Its competing phases and elements may have used any of our builds. Put on one zero, their energies agreed within 0.13 meV per atom in nine of ten, but about one magnetic run in fifty ended in another state."}, "notes": ["A learned potential took the relaxation's first steps, and DFT finished it. No distortion of lower symmetry was looked for, except any that an order of spins or orbitals brings, so the crystal may be unstable against one.", "The hull is built from a list of measured and predicted phases of these elements, in the same method. Most of those were relaxed by a learned potential and then loosely by DFT, which in a few left the potential's cell as it was.", "In our tests the cohesive energies of 22 transition metals missed by 0.4 eV per atom on average, and a compound carries its elements' errors in proportion.", "The states at the Fermi level are averaged over about 0.1 eV.", "The formation energy is relative to bcc Li, fcc Cu and F₂ molecules.", "Our list of phases has no other structure of this formula, so none was compared.", "Without a U, r²SCAN can turn an insulating oxide or halide with moments into a metal.", "r²SCAN can give a metal moments that are too large, or that the real one lacks, and can choose the wrong order."], "caution": "Some of these results are doubtful; see the notes after them.", "structure": {"cell": {"a": 7.412}, "sites": [["Li", "6b", 0, 0.5, 0.5], ["Cu", "8c", 0.25, 0.25, 0.25], ["F", "24g", 0, 0.1868, 0.3131]], "relaxed_in": "r²SCAN", "before_relaxation": {"source": "a calculated one from the Alexandria database", "space_group": "Im-3", "cell": {"a": 7.53}, "sites": [["Li", "6b", 0, 0.5, 0.5], ["Cu", "8c", 0.25, 0.25, 0.25], ["F", "24g", 0, 0.1873, 0.3134]]}}, "values": {"formation_energy_eV_per_atom": -2.204, "energy_above_hull_meV_per_atom": 37, "cohesive_energy_eV_per_atom": 3.83, "band_gap_eV": 0.0, "states_at_fermi_level_per_eV_per_atom": 0.26, "unenhanced_sommerfeld_coefficient_mJ_per_K2_per_mol_of_atoms": 0.6, "density_g_per_cm3": 4.1, "volume_Å3_per_atom": 10.71, "magnetic_order": "ferromagnetic", "kind_of_order_is_decided_in_this_method": false, "net_moment_μB_per_formula_unit": 5.0, "dimensions_of_bonding": 3, "is_polar": false, "nearest_neighbours_Å": {"Li–F": 1.96, "Cu–F": 1.97}, "neighbours": {"Li": "8 F (4 at 1.96 and 4 at 2.70 Å)", "Cu": "6 F at 1.97 Å [CuF₆ octahedron, angles 87 to 93°]", "F": "2 Li at 1.96 and 2.70 Å and 2 Cu at 1.97 Å"}, "shortest_distances_of_other_pairs_Å": {"Li–Cu": 3.21, "Li–Li": 3.71, "Cu–Cu": 3.71}, "lowest_mixture_of_other_formulas": [{"formula": "LiCu2F6", "space_group": "P4_2/mnm", "share_of_atoms": 0.474, "formation_energy_eV_per_atom": -2.099, "structure_is_from": "the Materials Project"}, {"formula": "CuF2", "space_group": "P2_1/c", "share_of_atoms": 0.316, "formation_energy_eV_per_atom": -1.833, "structure_is_from": "the Materials Project"}, {"formula": "LiF", "space_group": "Fm-3m", "share_of_atoms": 0.21, "formation_energy_eV_per_atom": -3.171, "structure_is_from": "the Materials Project"}], "energy_above_that_mixture_meV_per_atom": 37}, "notes_on_the_results": {"notes": ["Through its 8 F, Li shares edges with 4 Li and 8 Cu. Through its 6 F, Cu shares edges with 6 Li, and corners with 6 Cu (Cu–F–Cu 141°).", "The relaxed crystal is itself among the listed phases, one from Alexandria.", "The magnetic order is undecided, since the lowest states are too close to rank with confidence.", "The Cu ions lie on a symmetry axis and, by a rough count from the net moment, may have their d level partly filled, and no run started from a Jahn–Teller distortion that alternates from ion to ion. So r²SCAN could have missed a gap that needs such a distortion, or an order of the orbitals or charges.", "It has no gap, as the valence and conduction bands overlap, by at least 0.43 eV."]}, "run_times": {"relaxation_and_ground_state": ["The learned potential PET-MAD, first guess at the structure, which DFT may not use (19 atoms): 12 s on 4 vCPUs (AMD EPYC).", "r²SCAN single point, 5 runs (19 atoms): from 7 s (5×5×5 k-mesh, light settings) to 18 s (5×5×5 k-mesh, spin-polarised, light settings) on 4 vCPUs (Intel Xeon), summing to 59 s.", "r²SCAN single point, 9 runs (spin-polarised): from 8 s (38 atoms, 54 k-points, light settings) to 8.0 min (76 atoms, 128 k-points) on 16 vCPUs (Intel Xeon), summing to 12 min.", "r²SCAN relaxation, 6 runs (spin-polarised): from 11 s (19 atoms, 6×6×6 k-mesh, 6 steps) to 1.9 min (76 atoms, 48 k-points, 9 steps) on 16 vCPUs, summing to 6.5 min.", "r²SCAN single point with band energies, 5 runs (19 atoms, 8×8×8 k-mesh, spin-polarised): from 9 s (bands at 64 k-points) to 20 s (bands at 214 k-points) on 16 vCPUs, summing to 78 s.", "Together these used 5.3 vCPU-hours."]}}